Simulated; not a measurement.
{"subject": "Diffusion of one Ta adatom on Mo(211)", "series": ["Adatoms on Mo(211), in which the adatom changes", "Ta adatoms on metals' bcc (211) faces, in which the substrate's metal changes"], "substrate": "The cell has Mo₈₄ and one adatom, in 10.89 × 13.34 Å at 90°, and is 23.2 Å high. It was cut from the bcc crystal (a = 3.143 Å in r²SCAN+rVV10), with close-packed rows along x, and its lowest 36 atoms are held. The clean slab was relaxed in each semilocal method, also from one random shake, which found nothing lower by over 0.02 eV. No other reconstruction was tried, whatever the real face does.", "method": {"r²SCAN+rVV10": "Plane-wave PAW in the DFT code, with a cutoff of 450 eV (the middle of a smooth one), 3 × 3 k-points centred on Γ, Gaussian smearing of 0.15 eV extrapolated to zero, and a dipole correction. Sites and saddles were run without spin, unless a test of each found a lower magnetic state. Each site and saddle is converged to 0.03 eV/Å on DFT's own forces, and each saddle's DFT curvature along its path is negative or nearly zero, unless a doubt says otherwise. Forces had an SCF tolerance of 1e-6 eV an atom, which is looser than the default. Each energy had the default, and the program's search for lower electronic states. In a magnetic slab that search keeps the order of the slab's moments.", "PBEsol": "Converged in the same way at its own lattice constant (-0.4%), with a cutoff of 420 eV. Its points began at r²SCAN+rVV10's, and it had no search of its own for other sites or paths.", "RPBE": "Converged in the same way at its own lattice constant (+1.0%), with a cutoff of 420 eV. Its points began at r²SCAN+rVV10's, and it had no search of its own for other sites or paths.", "search": "The learned potential PET-MAD-S v1.6.0 and then PET-OMAD-S v1.0.0, corrected to this case's 20 r²SCAN+rVV10 points, proposed the structures. From 9 unlike places it found 1 site and traced 2 paths between sites, and 4 exchanges with one surface atom, of which DFT followed the lowest if it came within about 0.6 eV of the hops. Every energy here is DFT's, but which sites a saddle joins, and the stability of each point in other directions, rest on that corrected potential.", "left_out": "The energies have no zero-point or thermal part, and no spin–orbit coupling. The cell is neutral, and the surface has no defects but those named."}, "known_errors": ["Against 87 measured barriers on flat faces, mostly of metals, r²SCAN+rVV10's median error is 26% (0.08 eV), more often too high than too low, which misses our mark of 20%. Between cases that share an adatom or a substrate and differ by over 0.1 eV, it has the right order in 169 of 186 pairs, with a mean error of 47% of the mean difference. The measurements have errors too, and those of different laboratories sometimes differ severalfold. On the 67 that all three have, the median errors are 25% in r²SCAN+rVV10, 26% in PBEsol and 19% in RPBE.", "Against 26 measured adsorption energies of metal atoms, nearly all on metals, r²SCAN+rVV10's median error is 26% (0.53 eV; always guessing the measured median gives 15%), and it binds too strongly in 21. That misses our mark of 10%.", "A harder search from other starts, begun on another potential, was made for 24 random cases of this sort. It changed none of 31 barriers by over 0.03 eV, and 2 more had a value in only one of the searches. Rearranged structures are only met by chance, and it met one over 0.1 eV below the usual search's lowest in 1 of those cases. In one its lowest site was 1.6 eV (20%) higher.", "In 15 random cases on flat metals, two more layers with a finer k-mesh and more vacuum changed barriers by a mean of 0.01 eV (2% of their mean size) and at most 0.03 eV, and adsorption energies by a mean of 0.04 eV (1% or less of their mean size) and at most 0.14 eV. In 1 case the larger cell gave no barrier. In one more the two cells' lowest sites were unlike structures, 2.8 eV apart.", "In 11 random cases on flat metals, a wider cell changed barriers by a mean of 0.01 eV (3% of their mean size) and at most 0.07 eV, and adsorption energies by a mean of 0.04 eV (1% of their mean size) and at most 0.11 eV. In one more the two cells' lowest sites were unlike structures, 1.1 eV apart."], "meanings": "An adsorption energy is from the clean slab and the free atom, and is negative where the atom binds. A barrier for hopping is the highest saddle on the lowest route that was found from the adatom's lowest site to a copy of it, less that site's energy. A structure counts as rearranged, and not as a site, if an atom of the slab has left its place, or if the adatom lies over 2 Å below where it would touch the slab from above (by covalent radii). In an exchange the adatom takes a surface atom's place, and that atom becomes the adatom. Its barrier also counts from the lowest site.", "doubts": ["Some of these results are doubtful; see the notes after them."], "energies_eV": {"barrier for hopping, in the easiest direction": {"r²SCAN+rVV10": 0.525, "PBEsol": 0.538, "RPBE": 0.518}, "barrier for hopping, in any other direction": {"r²SCAN+rVV10": 2.81, "PBEsol": 2.79, "RPBE": 2.547}, "barrier for exchange with a surface atom": {"r²SCAN+rVV10": 1.334, "PBEsol": 1.281, "RPBE": 1.174}, "adsorption energy": {"r²SCAN+rVV10": -7.558, "PBEsol": -8.265, "RPBE": -6.822}}, "agreement_between_methods": ["The barrier for hopping spans 0.020 eV among these 3 methods, or 4% of their mean size.", "The adsorption energy spans 1.443 eV among these 3 methods, or 19% of their mean size.", "Of the easiest hop and exchange, the easiest hop is lower in r²SCAN+rVV10, PBEsol and RPBE.", "They agree on the sign of each energy that more than one of them gives."], "rates_per_second": {"about": "At 25, 100, 250 and 400 °C, for crossing one copy of that saddle from the site that its barrier counts from, by transition-state theory with no tunnelling or recrossing. Every method takes r²SCAN+rVV10's prefactors, which treat the adatom alone, on a held slab, as a quantum harmonic oscillator. The prefactors haven't been checked against measurements, and an error of 0.1 eV in a barrier changes a rate 49-fold at 25 °C and 5.6-fold at 400 °C.", "hopping, in the easiest direction": {"prefactor": "1.9e12, 1.9e12, 1.9e12, 1.9e12 (from vibrations of 1.9, 2.8 and 4.6 THz at the site, and 2.6 and 4.8 THz across the saddle)", "r²SCAN+rVV10": "2.5e3, 1.5e5, 1.7e7, 2.2e8", "PBEsol": "1.5e3, 1.0e5, 1.2e7, 1.8e8", "RPBE": "3.3e3, 1.9e5, 1.9e7, 2.5e8", "fastest_over_slowest": "2.2, 1.9, 1.6, 1.4"}, "hopping, in any other direction": {"prefactor": "2.2e12, 2.2e12, 2.2e12, 2.2e12 (from vibrations of 1.9, 2.8 and 4.6 THz at the site, and 2.4 and 4.6 THz across the saddle)", "r²SCAN+rVV10": "6.9e-36, 2.4e-26, 1.9e-15, 2.0e-9", "PBEsol": "1.5e-35, 4.5e-26, 2.9e-15, 2.8e-9", "RPBE": "1.9e-31, 8.7e-23, 6.3e-13, 1.9e-7", "fastest_over_slowest": "2.8e4, 3.6e3, 3.4e2, 93"}, "exchange with a surface atom": {"prefactor": "1.9e12, 1.9e12, 1.9e12, 1.9e12 (assumed to be that for hopping in the easiest direction, so these rates may be tenfold off or more)", "r²SCAN+rVV10": "5.4e-11, 1.8e-6, 2.7e-1, 2.0e2", "PBEsol": "4.2e-10, 9.5e-6, 8.7e-1, 4.9e2", "RPBE": "2.7e-8, 2.7e-4, 9.3e0, 3.1e3", "fastest_over_slowest": "5.1e2, 1.4e2, 35, 16"}}, "routes_in_r²SCAN+rVV10": {"barrier for hopping, in the easiest direction": "The route runs along the close-packed rows. On the corrected potential the route has 1 move, of 2.7 Å, and advances by (2.7, 0.0) Å.", "barrier for hopping, in any other direction": "The route runs across the close-packed rows. On the corrected potential the route has 1 move, of 4.5 Å, and advances by (0.0, 4.5) Å.", "barrier for exchange with a surface atom": "On the corrected potential the Mo atom that is pushed out ends 5.2 Å from where the adatom was, across the close-packed rows."}, "sites_and_saddles_in_r²SCAN+rVV10": {"lowest site": {"nearest_neighbours_A": "1 Mo at 2.49, 2 Mo at 2.65, 1 Mo at 2.93", "height_over_the_clean_slab's_outermost_atom_A": 1.16, "most_displaced_atom_of_the_slab": "Mo, by 0.09 Å", "adatom's_Bader_charge_e": 0.21, "adatom's_Hirshfeld_moment_muB": 0.0, "cell's_moment_muB": 0.39, "change_in_the_work_function_eV": -0.11, "atoms_around_the_adatom_A": "Ta 0.00 0.00 0.00; Mo 0.85 0.00 -2.34; Mo -0.96 2.20 -1.11; Mo -0.96 -2.20 -1.11; Mo -1.92 0.00 -2.20; Mo 1.72 -2.21 -1.13; Mo 1.72 2.21 -1.13; Mo -0.14 -2.23 -3.53; Mo -0.14 2.23 -3.53"}, "saddle of the hop in the easiest direction": {"energy_over_the_lowest_site_eV": 0.525, "nearest_neighbours_A": "1 Mo at 2.41, 1 Mo at 2.62, 1 Mo at 2.63", "height_over_the_clean_slab's_outermost_atom_A": 1.1, "most_displaced_atom_of_the_slab": "Mo, by 0.21 Å", "adatom's_Bader_charge_e": 0.23, "adatom's_Hirshfeld_moment_muB": 0.05, "cell's_moment_muB": 0.62, "change_in_the_work_function_eV": -0.03, "adatom's_rough_share_of_the_motion_along_the_path": 0.94, "atoms_around_the_adatom_A": "Ta 0.00 0.00 0.00; Mo -0.27 0.00 -2.40; Mo 0.67 -2.31 -1.03; Mo 0.68 2.32 -1.03; Mo -2.00 -2.19 -1.07; Mo -2.00 2.20 -1.07; Mo 2.43 0.00 -2.11; Mo -2.98 0.00 -2.14; Mo 3.35 -2.23 -1.07; Mo 3.35 2.23 -1.07"}, "saddle of the hop in another direction": {"energy_over_the_lowest_site_eV": 2.81, "nearest_neighbours_A": "1 Mo at 2.35, 1 Mo at 2.38", "height_over_the_clean_slab's_outermost_atom_A": 1.83, "most_displaced_atom_of_the_slab": "Mo, by 0.13 Å", "adatom's_Bader_charge_e": 0.17, "adatom's_Hirshfeld_moment_muB": 0.04, "cell's_moment_muB": 0.69, "change_in_the_work_function_eV": -0.19, "adatom's_rough_share_of_the_motion_along_the_path": 0.94, "atoms_around_the_adatom_A": "Ta 0.00 0.00 0.00; Mo 1.44 0.00 -1.86; Mo -1.53 0.00 -1.83; Mo 0.34 -2.23 -2.88; Mo 0.34 2.23 -2.88; Mo -0.53 0.00 -4.21"}, "saddle of the exchange": {"energy_over_the_lowest_site_eV": 1.334, "nearest_neighbours_A": "1 Mo at 2.38, 1 Mo at 2.54, 1 Mo at 2.75", "height_over_the_clean_slab's_outermost_atom_A": 0.79, "most_displaced_atom_of_the_slab": "Mo, by 1.44 Å, with its neighbours 1 Ta at 2.38, 1 Mo at 2.43 Å", "adatom's_Bader_charge_e": 0.29, "adatom's_Hirshfeld_moment_muB": 0.01, "cell's_moment_muB": 0.58, "change_in_the_work_function_eV": -0.16, "adatom's_rough_share_of_the_motion_along_the_path": 0.46, "atoms_around_the_adatom_A": "Ta 0.00 0.00 0.00; Mo -0.04 -2.38 -0.03; Mo -1.15 1.13 -1.96; Mo 1.69 1.04 -1.91; Mo 2.54 -1.17 -0.79; Mo -2.64 -1.17 -0.83; Mo 0.64 -1.17 -3.04; Mo -0.12 3.24 -0.79; Mo -2.02 -1.16 -3.20; Mo -1.12 -3.43 -1.93"}, "end of the exchange": {"nearest_neighbours_A": "1 Mo at 2.66, 2 Mo at 2.73, 1 Mo at 2.74, 1 Mo at 2.75, 1 Mo at 2.95, 1 Mo at 3.08, 1 Mo at 3.10, 1 Mo at 3.13", "height_over_the_clean_slab's_outermost_atom_A": 0.14, "most_displaced_atom_of_the_slab": "Mo, by 3.01 Å, with its neighbours 1 Mo at 2.38, 1 Mo at 2.61, 1 Mo at 2.63, 1 Mo at 2.93, 1 Ta at 2.95 Å", "place": "in the place of the atom that it pushed out", "adatom's_Bader_charge_e": 0.46, "adatom's_Hirshfeld_moment_muB": 0.0, "cell's_moment_muB": 0.14, "change_in_the_work_function_eV": -0.06, "atoms_around_the_adatom_A": "Ta 0.00 0.00 0.00; Mo 0.84 0.00 -2.52; Mo -2.72 -0.04 -0.09; Mo -0.92 -2.23 -1.30; Mo -0.95 2.25 -1.23; Mo 2.75 0.02 -0.13; Mo -1.72 -2.21 0.95; Mo 1.77 2.21 -1.22; Mo 1.79 -2.21 -1.22; Mo -1.88 0.01 -2.50"}}, "clean_surface": {"work_function_eV": {"r²SCAN+rVV10": 4.17, "PBEsol": 4.17, "RPBE": 3.91}, "top_layer's_d_band_centre_from_the_Fermi_level_eV": {"r²SCAN+rVV10": {"Mo": -0.21}}, "largest_Hirshfeld_moment_of_an_atom_muB": {"r²SCAN+rVV10": 0.22, "PBEsol": 0.0, "RPBE": 0.0}}, "free_atom": {"moment_muB": {"r²SCAN+rVV10": 3.0, "PBEsol": 3.0, "RPBE": 3.0}}, "notes_on_the_results": {"doubts": ["For the saddle of the exchange, the program warned in r²SCAN+rVV10 that it couldn't confirm the electronic state as the lowest.", "The clean slab is magnetic in r²SCAN+rVV10 (up to 0.22 μB on an atom), but not in PBEsol and RPBE. That magnetism may be an error of the functional, which its values then carry."]}, "run_times": ["r²SCAN+rVV10 relaxation of a bulk metal in the DFT code (1 atoms): 9 s on 8 vCPUs (AMD EPYC).", "r²SCAN+rVV10 relaxation of a clean slab (84 atoms): 2,131 s on 16 vCPUs (AMD EPYC).", "search for sites and paths on the learned potential PET-MAD-S v1.6.0 (85 atoms): 215 s on 8 vCPUs (AMD EPYC).", "r²SCAN+rVV10 single points that steer the search in the DFT code, 5 runs (85 atoms): 12 to 93 s each on one H100.", "search for sites and paths on the learned potential PET-OMAD-S v1.0.0, corrected to the DFT points so far, 3 runs (85 atoms): 205 to 275 s each on 8 vCPUs (AMD EPYC).", "r²SCAN+rVV10 points that settle a minimum, and its search for lower states, in the DFT code, 2 runs (85 atoms): 149 to 155 s each on one H100.", "r²SCAN+rVV10 points that settle a saddle, and its search for lower states, in the DFT code, 3 runs (85 atoms): 116 to 297 s each on one H100.", "r²SCAN+rVV10 single point of a clean slab, with the search for lower states, in the DFT code (84 atoms): 2,612 s on 16 vCPUs (AMD EPYC).", "r²SCAN+rVV10 states of a free atom in the DFT code (1 atoms): 49 s on 8 vCPUs (AMD EPYC).", "r²SCAN+rVV10 single points for the adatom's vibrations in the DFT code, 3 runs (85 atoms): 61 to 74 s each on one H100.", "PBEsol relaxation of a bulk metal in the DFT code (1 atoms): 7 s on 8 vCPUs (AMD EPYC).", "PBEsol relaxation of a clean slab, 2 runs (84 atoms): 53 to 301 s each on 16 vCPUs (AMD EPYC).", "PBEsol single point of a clean slab, with the search for lower states, in the DFT code (84 atoms): 290 s on 16 vCPUs (AMD EPYC).", "PBEsol states of a free atom in the DFT code (1 atoms): 16 s on 8 vCPUs (AMD EPYC).", "PBEsol points that settle a minimum, and its search for lower states, in the DFT code (85 atoms): 32 s on one H100.", "PBEsol points that settle a saddle, and its search for lower states, in the DFT code, 3 runs (85 atoms): 31 to 42 s each on one H100.", "RPBE relaxation of a bulk metal in the DFT code (1 atoms): 7 s on 8 vCPUs (AMD EPYC).", "RPBE relaxation of a clean slab, 2 runs (84 atoms): 43 to 375 s each on 16 vCPUs (AMD EPYC).", "RPBE single point of a clean slab, with the search for lower states, in the DFT code (84 atoms): 322 s on 16 vCPUs (AMD EPYC).", "RPBE states of a free atom in the DFT code (1 atoms): 17 s on 8 vCPUs (AMD EPYC).", "RPBE points that settle a minimum, and its search for lower states, in the DFT code (85 atoms): 33 s on one H100.", "RPBE points that settle a saddle, and its search for lower states, in the DFT code, 3 runs (85 atoms): 47 to 60 s each on one H100."]}